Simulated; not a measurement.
{"reaction": "[Au(SO₃)(H₂O)]⁻ + SO₃²⁻ ⇌ [Au(SO₃)₂]³⁻ + H₂O", "what": "Binding of SO₃²⁻, to give Au(I) with 2 × sulfite, at a net charge of −3", "ligand": {"name": "sulfite", "as_a_neutral_molecule": "H₂SO₃", "SMILES_without_its_movable_protons,_and_with_its_donors_numbered": "[O-:1][S:4]([O-:2])=[O:3]"}, "about": "An equilibrium in water at 25 °C and infinite dilution, of the sort that decides what wet etches, cleans and polishes dissolve and keep in solution. A complex here has one central atom, and is given in its lowest form found, with whatever number of bound waters that has. Ions and ligands are crossed to fill series, so many of these species would really precipitate, polymerise or react further, or form too slowly to be seen, and none of that is considered.", "series": ["Binding of SO₃²⁻, to give M(I) with 2 × sulfite, at a net charge of −3", "Binding of L, with a charge of −2, to give Au(I) with 2 × L, at a net charge of −3", "Binding of SO₃²⁻, to give Au(I) with n × sulfite, at a net charge of +1 − 2n"], "method": {"solvent": "There are two models of the water, both inside a continuum. The fuller one gives each solute 12 explicit outer waters, beyond any that are bound to its centre. The other has no outer waters. The continuum has no hydrogen bonds, and hydrates small or highly charged ions too weakly, so without outer waters a reaction that neutralises charge is often too favourable by many powers of ten.", "structures": "The learned potential OrbMol-v2, with a cheap continuum and corrections from DFT, searched the number of bound waters, the donors, the protons' places, the shape and the conformation. The lowest forms were then relaxed in B3LYP-D4 by PySCF, in C-PCM water with SMD's radii, with def2-SVP on H to F, def2-TZVP on heavier atoms (less the main groups' f functions), and diffuse functions on N, chalcogens and halogens. They were ranked by their free energy in ωB97M-V, the main method, less 8 kJ/mol for each bound water, which is our estimate of its gain from outer waters. The lowest was given outer waters, as were any close second and any likely form with one or two more bound waters, which may last only among outer ones. The lowest of those was then taken, by that method and the potential's vibrations, or by DFT's own where those were in doubt. It's used in every method. The model with no outer waters uses the form from which that cluster was begun, which needn't be its own lowest. Except under its clusters, a species is described below as it is with no outer waters.", "outer_waters": "The learned potential searched about 250 arrangements of the outer waters on that form, and B3LYP-D4 relaxed the whole of the likeliest cluster in which the solute keeps its protons and ligands. Its vibrations are from one-sided differences of DFT's forces, less the potential's estimate of their anharmonic error. A solute X has the chemical potential of X(H₂O)₁₂, less that of (H₂O)₁₂ at a twelfth of the liquid's concentration. One minimum so stands for the liquid's many arrangements. Bound waters may come off as it relaxes, which leaves more than 12 outer ones, and those further ones are subtracted at water's own chemical potential. The solute's conformation isn't searched again among the waters, so it may keep an inner hydrogen bond that they would really open. A free ligand, or an ion with only water's ligands, usually has the mean of two or three independent searches. Any CCSD(T) value with outer waters is ωB97M-V's, plus what CCSD(T) changes in the reaction without them, in which each proton is for this counted as H₃O⁺ less H₂O. There is none if a species has another form among the waters.", "free_energies": "All methods share the terms for nuclear motion: a rigid rotor with B3LYP-D4's unscaled harmonic vibrations, from differences of its forces, with Grimme's free-rotor entropy for modes under about 100 cm⁻¹. Small imaginary wavenumbers, which waters' nearly free turns often give, count as real. The terms include the spin's multiplicity and the symmetry number, which for a complex and its clusters is that of its donors on the nearest ideal polyhedron, halved if it's chiral and its ligand isn't. A linear complex has the whole molecule's, if that is larger. Other forms, conformers and orbital degeneracy aren't counted. Solutes are at 1 mol/L, and water is the pure liquid.", "energies": "Final energies are single points by PySCF, in the def2-TZVPD basis with density fitting, in SMD's continuum of water at 25 °C, with SMD18's radii for Br and I and at least 2 Å for each metal. Elements past Kr have def2's scalar-relativistic core potentials, and there is no other relativity, no spin–orbit coupling and no counterpoise correction. The second continuum is C-PCM, with 1.2 times the van der Waals radii (1.32 Å for H, and at least 2.4 Å for metals) and no surface tensions. The values in a vacuum are on the same structures. There most ions with two or more negative charges don't bind their last electrons, which only the basis holds in.", "water": "With outer waters, a water molecule's chemical potential is the step from (H₂O)₁₂ to (H₂O)₁₃, by the means of about 16 searches of each. Without them, it's that of one molecule in the continuum, at 55.34 mol/L.", "properties": "Charges, spins and Wiberg's bond orders are of ωB97M-V's orbitals in SMD, in intrinsic atomic orbitals that are built on the free atoms' Hartree–Fock orbitals. The frontier levels are that calculation's too, where the lowest empty one is often a diffuse state, and the dipole is about the centre of mass.", "tests": "Of 464 species that were searched again with twice the starts, 13 came out over 14 kJ/mol lower with outer waters, which is 2.5 powers of ten in a constant, and 13 as much higher. The largest fall was 25 kJ/mol. Of 925 searches of outer waters on ions that had several, 1 ended over 25 kJ/mol above their middle one, or the lower of two. Such a stray is left out, but wouldn't be noticed in a complex with a ligand, which nearly always has only one. In 189 reactions with no outer waters, ωB97M-V/def2-QZVPPD was 2.9 kJ/mol from the main method on average (4.2% of their free energies' mean size). In 189 reactions with no outer waters, ωB97M-V by Psi4 was 0.9 kJ/mol from the main method on average (1.3% of their free energies' mean size).", "runs": "The runs below include those on rival forms, whose warnings needn't apply to the forms that are used."}, "results": [{"model": "with 12 outer waters", "equation": "[Au(SO₃)(H₂O)]⁻ + SO₃²⁻ ⇌ [Au(SO₃)₂]³⁻ + H₂O", "known_error": "Against 553 binding constants that were measured, or follow from measured constants, ωB97M-V's values with 12 outer waters were 2.5 powers of ten off on average (50% of their mean size), with a mean error of +1.8. The other methods' average misses were: PBE0-D3(BJ) 3.3, r²SCAN-D4 2.9, CCSD(T) 2.5 (on 131). Between like-charged cases that differ only in the ion or the ligand, the 2741 changes were off by 67% of their measured mean size, and 92% of the 1754 of a power of ten or more had the right sign. Within one oxidation state, the 2708 changes were off by 67% of their measured mean size, and 92% of the 1736 of a power of ten or more had the right sign. The check of ωB97M-V, whose marks were 2 powers of ten, 50% and 85%, was missed. For the 172 with a ligand that we class, like this one, as binding by two donors, the mean error was +2.3, with a standard deviation of 1.8. For the 3 with this case's charges, the mean error was +1.6. Too few have this ion or this ligand to give an error for those.", "scatter": "Independent searches of one solute's outer waters scatter by about 6 kJ/mol, which here is a standard deviation of about 1.5 in the value.", "log₁₀ K of binding": {"ωB97M-V": 7.3, "PBE0-D3(BJ)": 9.9, "r²SCAN-D4": 8.6}, "agreement": "The 3 methods agree in sign, and span 2.6, or 36% of ωB97M-V's value. They share the structures and the model of the water, whose errors aren't in that spread."}, {"model": "with no outer waters", "equation": "[Au(SO₃)(H₂O)]⁻ + SO₃²⁻ ⇌ [Au(SO₃)₂]³⁻ + H₂O", "known_error": "Against 553 binding constants that were measured, or follow from measured constants, ωB97M-V's values with no outer waters were 9.3 powers of ten off on average (185% of their mean size), with a mean error of +9.3. The other methods' average misses were: PBE0-D3(BJ) 10.0, r²SCAN-D4 10.1, LC-ωPBE-D3(BJ) 10.4, CCSD(T) 9.1 (on 188). Between like-charged cases that differ only in the ion or the ligand, the 2741 changes were off by 121% of their measured mean size, and 93% of the 1754 of a power of ten or more had the right sign. Within one oxidation state, the 2708 changes were off by 120% of their measured mean size, and 93% of the 1736 of a power of ten or more had the right sign. The check of ωB97M-V, whose marks were 2 powers of ten, 50% and 85%, was missed. For the 172 with a ligand that we class, like this one, as binding by two donors, the mean error was +9.8, with a standard deviation of 4.6. For the 3 with this case's charges, the mean error was +9.1. Too few have this ion or this ligand to give an error for those.", "log₁₀ K of binding": {"ωB97M-V": 15.4, "PBE0-D3(BJ)": 17.8, "r²SCAN-D4": 17.8, "LC-ωPBE-D3(BJ)": 17.9}, "agreement": "The 4 methods agree in sign, and span 2.5, or 16% of ωB97M-V's value. They share the structures and the model of the water, whose errors aren't in that spread.", "in_another_continuum": {"ωB97M-V in C-PCM": 17.4}}], "free_energy's_parts_kJ_per_mol": {"ωB97M-V energy in a vacuum": 148.9, "ωB97M-V SMD solvation": -259.2, "B3LYP-D4 nuclear motion, with spin and symmetry": 22.4, "total with no outer waters": -88.0, "ωB97M-V change to the model with outer waters": 46.2, "total with 12 outer waters": -41.8}, "species": [{"species": "[Au(SO₃)(H₂O)]⁻", "spin": "singlet", "coordination_number": 2, "shape": "linear", "opposite_each_other": ["H₂O and S of SO₃"], "bonds_to_the_centre": [{"donor": "S of SO₃", "B3LYP-D4_lengths_Å": [2.272], "ωB97M-V_bond_orders": [0.63]}, {"donor": "H₂O", "B3LYP-D4_lengths_Å": [2.169], "ωB97M-V_bond_orders": [0.16]}], "ωB97M-V_charges_e": {"Au": 0.25, "SO₃": -1.38, "H₂O": 0.13}, "most_positive_proton": {"on": "O", "ωB97M-V_charge_e": 0.447, "B3LYP-D4_bond_length_Å": 0.974}, "ωB97M-V_levels_eV": {"highest filled": -8.657, "lowest empty": 0.705}, "ωB97M-V_dipole_D": 21.91, "ωB97M-V_SMD_solvation_energy_kJ_per_mol": -402.9, "B3LYP-D4_zero_point_energy_kJ_per_mol": 97.3, "symmetry_number": 1, "searched": {"relaxations by the learned potential": 660, "constitutions ranked by DFT": 30, "forms that DFT began to relax": 11}, "its_clusters_with_outer_waters": [{"hydrogen_bonds_given_to_the_outer_waters": 2, "hydrogen_bonds_taken_from_them": 7, "ωB97M-V_charge_on_them_e": -0.24, "B3LYP-D4_bonds_to_the_centre_Å": {"S of SO₃": [2.262], "H₂O": [2.112]}, "ωB97M-V_chemical_potential_less_that_with_no_outer_waters_kJ_per_mol": -21.5}]}, {"species": "SO₃²⁻", "spin": "singlet", "ωB97M-V_most_negative_donor's_charge_e": -1.2, "ωB97M-V_levels_eV": {"highest filled": -7.497, "lowest empty": 1.403}, "ωB97M-V_dipole_D": 2.82, "ωB97M-V_SMD_solvation_energy_kJ_per_mol": -1006.7, "B3LYP-D4_zero_point_energy_kJ_per_mol": 24.2, "symmetry_number": 3, "searched": {"relaxations by the learned potential": 176, "constitutions ranked by DFT": 1, "forms that DFT began to relax": 4}, "its_clusters_with_outer_waters": [{"hydrogen_bonds_given_to_the_outer_waters": 0, "hydrogen_bonds_taken_from_them": 9, "ωB97M-V_charge_on_them_e": -0.74, "ωB97M-V_chemical_potential_less_that_with_no_outer_waters_kJ_per_mol": -51.6}, {"hydrogen_bonds_given_to_the_outer_waters": 0, "hydrogen_bonds_taken_from_them": 8, "ωB97M-V_charge_on_them_e": -0.67, "ωB97M-V_chemical_potential_less_that_with_no_outer_waters_kJ_per_mol": -49.1}, {"hydrogen_bonds_given_to_the_outer_waters": 0, "hydrogen_bonds_taken_from_them": 9, "ωB97M-V_charge_on_them_e": -0.72, "ωB97M-V_chemical_potential_less_that_with_no_outer_waters_kJ_per_mol": -54.0}]}, {"species": "[Au(SO₃)₂]³⁻", "spin": "singlet", "coordination_number": 2, "shape": "linear", "bonds_to_the_centre": [{"donor": "S of SO₃", "B3LYP-D4_lengths_Å": [2.343, 2.343], "ωB97M-V_bond_orders": [0.41, 0.41]}], "ωB97M-V_charges_e": {"Au": 0.12, "SO₃, on average": -1.56}, "ωB97M-V_levels_eV": {"highest filled": -8.143, "lowest empty": 0.995}, "ωB97M-V_dipole_D": 0.11, "ωB97M-V_SMD_solvation_energy_kJ_per_mol": -1638.0, "B3LYP-D4_zero_point_energy_kJ_per_mol": 62.5, "symmetry_number": 6, "searched": {"relaxations by the learned potential": 924, "constitutions ranked by DFT": 32, "forms that DFT began to relax": 9}, "B3LYP-D4_harmonic_wavenumbers_cm⁻¹": "22 54 56 174 176 190 220 228 229 468 471 476 480 609 622 937 978 1015 1015 1016 1017", "B3LYP-D4_atoms_Å": "Au 0.000 0.000 0.000; O -2.319 -1.720 1.321; S -0.987 -1.190 1.760; O -0.105 -2.333 2.162; O -1.179 -0.275 2.933; O -0.045 1.420 -2.838; S 0.975 1.198 -1.761; O 2.128 0.422 -2.323; O 1.465 2.523 -1.261", "its_clusters_with_outer_waters": [{"hydrogen_bonds_given_to_the_outer_waters": 0, "hydrogen_bonds_taken_from_them": 11, "ωB97M-V_charge_on_them_e": -0.74, "B3LYP-D4_bonds_to_the_centre_Å": {"S of SO₃": [2.327, 2.33]}, "ωB97M-V_chemical_potential_less_that_with_no_outer_waters_kJ_per_mol": -35.9}], "the_first_cluster's_B3LYP-D4_atoms_Å": "Au 0.000 0.000 0.000; O -1.954 -1.643 1.978; S -0.692 -0.855 2.054; O 0.422 -1.754 2.549; O -0.858 0.273 3.032; O 0.029 0.665 -3.155; S 0.889 0.888 -1.958; O 2.232 0.243 -2.183; O 1.089 2.367 -1.754; O 3.805 0.488 0.168; H 3.484 1.400 0.362; H 3.302 0.252 -0.641; O 0.559 -2.684 5.167; H -0.105 -3.409 5.183; H 0.545 -2.372 4.233; O -3.064 -2.329 4.449; H -2.565 -1.694 5.011; H -2.735 -2.120 3.543; O 2.600 3.625 -3.733; H 2.020 3.293 -3.009; H 3.371 3.019 -3.669; O 1.459 1.899 2.996; H 2.079 1.133 2.968; H 0.580 1.462 3.010; O 0.966 2.042 -5.453; H 0.605 1.516 -4.707; H 1.573 2.669 -5.001; O -1.220 -0.559 5.686; H -0.551 -1.280 5.684; H -1.102 -0.156 4.796; O 4.396 1.513 -3.306; H 3.625 1.048 -2.898; H 5.011 1.656 -2.571; O 2.509 2.934 0.612; H 1.932 2.787 -0.170; H 1.998 2.619 1.393; O -1.552 -4.537 5.046; H -1.848 -4.894 5.897; H -2.180 -3.796 4.847; O 1.761 -3.156 0.523; H 1.913 -2.460 -0.135; H 1.273 -2.697 1.242; O 2.941 -0.452 2.647; H 2.108 -0.964 2.575; H 3.209 -0.248 1.721"}], "run_times": ["a search by a learned potential (OrbMol-v2, with a cheap continuum), with single points by B3LYP-D4 in C-PCM water in PySCF, 2 runs (11 to 15 atoms): 74 to 105 s each on 16 vCPUs (AMD EPYC).", "relaxation of the likeliest forms by B3LYP-D4 in C-PCM water, in PySCF, 3 runs (3 to 8 atoms): 17 to 356 s each on 4 vCPUs (AMD EPYC).", "a search by a learned potential (OrbMol-v2, with a cheap continuum), with single points and forces by B3LYP-D4 in C-PCM water in PySCF, 4 runs (11 to 15 atoms): 61 to 267 s each on 16 vCPUs (AMD EPYC).", "relaxation of the likeliest forms by B3LYP-D4 in C-PCM water, in PySCF, 3 runs (9 to 12 atoms): 133 to 709 s each on 8 vCPUs (AMD EPYC).", "a search by a learned potential (OrbMol-v2, with a cheap continuum), with single points by B3LYP-D4 in C-PCM water in PySCF, 2 runs (3 to 4 atoms): 18 to 42 s each on 8 vCPUs (AMD EPYC).", "vibrations by B3LYP-D4 in C-PCM water, in PySCF, 3 runs (3 to 8 atoms): 5 to 126 s each on 4 vCPUs (AMD EPYC).", "def2-TZVPD single points in PySCF, in four functionals in SMD water, and in ωB97M-V also in C-PCM and a vacuum, 5 runs (3 to 9 atoms): 11 to 429 s each on 4 vCPUs (AMD EPYC, Intel Xeon).", "a search for forms with more bound waters by a learned potential (OrbMol-v2, with a cheap continuum), with single points by B3LYP-D4 in C-PCM water in PySCF, 2 runs (11 to 12 atoms): 28 to 34 s each on 8 vCPUs (AMD EPYC, Intel Xeon).", "a search of outer waters by a learned potential (OrbMol-v2, with a cheap continuum), 5 runs (40 to 45 atoms): 334 to 790 s each on 32 vCPUs (AMD EPYC, Intel Xeon).", "relaxation with outer waters by B3LYP-D4 in C-PCM water, in PySCF, 5 runs (40 to 45 atoms): 340 to 864 s each on 16 vCPUs (AMD EPYC, Intel Xeon).", "vibrations with outer waters by B3LYP-D4 in C-PCM water, in PySCF, 6 runs (40 to 45 atoms): 1,008 to 2,098 s each on 32 vCPUs (AMD EPYC, Intel Xeon).", "def2-TZVPD single points in PySCF, in three functionals in SMD water, 2 runs (44 to 45 atoms): 796 to 933 s each on 16 vCPUs (AMD EPYC).", "def2-TZVPD single points in PySCF, in three functionals in SMD water, 3 runs (40 atoms): 898 to 1,031 s each on 8 vCPUs (AMD EPYC).", "vibrations by B3LYP-D4 in C-PCM water, in PySCF (9 atoms): 112 s on 16 vCPUs (AMD EPYC)."]}